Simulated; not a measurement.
{"formula": "Ca2AlTiO5", "space_group": "Cc", "property": "band gap", "method": {"name": "HSE06, without phonons or spin–orbit coupling", "program": "dft", "known_error": "In our tests on seven magnetic oxides of Ti or V, HSE06's gap was 0.9 to 2.2 eV wider than the measured one."}, "notes": ["The least direct gap is taken within one spin.", "HSE06's band edges were sought on its k-mesh, at points where the ground state's bands lie at or near their edges, and where its own levels pointed to a narrower gap. So a place that symmetry doesn't fix is usually taken from those bands, and is only rough.", "HSE06 can hold up moments and open a false gap in a compound that is really a metal, as many with one d electron or a mixed valence are.", "Coordinates of k are in the reciprocal axes of the conventional cell.", "The remaining notes are on the crystal's structure and ground state.", "r²SCAN+U can choose the wrong magnetic order, or give one to a crystal that really has none.", "A U can give moments to a compound with one d electron that really has none, as it does the metal SrVO₃, and VO₂, whose ions really pair.", "With a U, an order of the d orbitals can distort a crystal far more than it really does."], "caution": "The crystal's structure or ground state is in some doubt; see the notes after the results.", "values": {"band_gap_eV": 1.94, "gap_type": "indirect", "valence_top_at": "near k = (1.17, 0, −0.33)", "conduction_bottom_at": "Γ", "least_direct_gap_eV": 1.98, "least_direct_gap_at": "Γ", "sizes_of_the_largest_moments_within_atomic_spheres_μB": {"Ti": 0.66}}, "structure": {"cell": {"a": 15.404, "b": 5.653, "c": 5.456, "beta": 110.07}, "sites": [["Ca", "4a", 0, 0.2209, 0], ["Ca", "4a", 0.2263, 0.2754, 0.1593], ["Al", "4a", 0.3606, 0.1781, 0.7855], ["Ti", "4a", 0.1122, 0.2511, 0.5827], ["O", "4a", 0.0934, 0.4577, 0.8444], ["O", "4a", 0.1308, 0.0429, 0.3212], ["O", "4a", 0.2598, 0.332, 0.7597], ["O", "4a", 0.359, 0.0871, 0.4656], ["O", "4a", 0.4654, 0.3267, 0.9189]], "relaxed_in": "r²SCAN+U (U = 1.4 eV on Ti)", "starting_structure": "a calculated one from the Materials Project"}, "ground_state": {"method": "r²SCAN+U", "program": "dft", "energy_above_hull_meV_per_atom": 13, "band_gap_eV": 1.11, "magnetic_order": "ferromagnetic", "kind_of_order_is_decided_in_this_method": false}, "notes_on_the_results": {"notes": ["Both edges belong to the majority spin.", "The remaining notes are on the crystal's structure and ground state.", "The crystal's relaxation began in space group Ima2 with 18 atoms in the primitive cell, and didn't keep that symmetry.", "The magnetic order is undecided, since the lowest states are too close to rank with confidence."]}, "run_times": {"this_property": ["HSE06 single point with band energies (18 atoms, 32 k-points, bands at 6 k-points, spin-polarised): 62 s on 16 vCPUs (AMD EPYC)."]}}